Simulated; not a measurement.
{"formula": "Sc3IrPd2Sn3", "space_group": "P-62m", "property": "relaxed structure and formation energy", "method": {"name": "r²SCAN", "program": "dft", "known_error": "On alloys and other crystals with few anions or none in our tests, it missed measured formation enthalpies by 0.05 eV per atom and volumes by 1.5% on average. Its competing phases and elements may have used any of our builds. Put on one zero, their energies agreed within 0.13 meV per atom in nine of ten, but about one magnetic run in fifty ended in another state."}, "notes": ["A learned potential took the relaxation's first steps, and DFT finished it. No distortion of lower symmetry was looked for, except any that an order of spins or orbitals brings, so the crystal may be unstable against one.", "The values with spin–orbit coupling rest on a further run, with no atom moved. All the others leave it out.", "The hull is built from a list of measured and predicted phases of these elements, in the same method. Most of those were relaxed by a learned potential and then loosely by DFT, which in a few left the potential's cell as it was.", "In our tests the cohesive energies of 22 transition metals missed by 0.4 eV per atom on average, and a compound carries its elements' errors in proportion.", "The states at the Fermi level are averaged over about 0.1 eV.", "Our list of phases has no other structure of this formula, so none was compared.", "r²SCAN puts grey tin, the reference for Sn, about 0.1 eV per atom too far below white tin, the metal (against the real difference in Mehl et al., arXiv:2010.07168). So a metal's formation energy can be about 0.1 eV too high for each Sn atom, as our fit to measured intermetallics also finds, with a wide scatter. That changes its energy above the hull only where elemental Sn is a competing phase."], "values": {"formation_energy_eV_per_atom": -0.887, "energy_above_hull_meV_per_atom": 0, "cohesive_energy_eV_per_atom": 5.02, "band_gap_eV": 0.0, "states_at_fermi_level_per_eV_per_atom": 0.35, "unenhanced_sommerfeld_coefficient_mJ_per_K2_per_mol_of_atoms": 0.83, "density_g_per_cm3": 8.56, "volume_Å3_per_atom": 19.32, "magnetic_order": "none", "formation_energy_with_spin_orbit_eV_per_atom": -0.883, "band_gap_with_spin_orbit_eV": 0.0, "states_at_fermi_level_with_spin_orbit_per_eV_per_atom": 0.34, "dimensions_of_bonding": 3, "is_polar": false, "nearest_neighbours_Å": {"Ir–Sn": 2.72, "Pd–Sn": 2.75, "Sc–Ir": 2.9}, "neighbours": {"Sc": "1 Ir at 2.90 Å, 4 Pd at 2.93 Å, 6 Sn (2 at 3.11 and 4 at 3.14 Å) and 2 Sc at 3.59 Å", "Ir": "6 Sn at 2.72 Å and 3 Sc at 2.90 Å", "Pd": "3 Sn at 2.75 Å and 6 Sc at 2.93 Å", "Sn": "2 Ir at 2.72 Å, 2 Pd at 2.75 Å and 6 Sc (2 at 3.11 and 4 at 3.14 Å)"}, "shortest_distances_of_other_pairs_Å": {"Sn–Sn": 3.54, "Ir–Ir": 3.59, "Pd–Pd": 3.59}, "lowest_mixture_of_other_formulas": [{"formula": "ScPdSn", "space_group": "P-62c", "share_of_atoms": 0.5, "formation_energy_eV_per_atom": -0.879, "structure_is_from": "the Materials Project"}, {"formula": "Sc3Ir2PdSn3", "space_group": "P-62m", "share_of_atoms": 0.5, "formation_energy_eV_per_atom": -0.882, "structure_is_from": "OQMD"}], "energy_above_that_mixture_meV_per_atom": -7}, "structure": {"cell": {"a": 7.48, "c": 3.589}, "sites": [["Sc", "3f", 0.3876, 0, 0], ["Ir", "1a", 0, 0, 0], ["Pd", "2d", "1/3", "2/3", 0.5], ["Sn", "3g", 0.7269, 0, 0.5]], "relaxed_in": "r²SCAN", "before_relaxation": {"source": "a calculated one from the Open Quantum Materials Database", "space_group": "P-62m", "cell": {"a": 7.548, "c": 3.57}, "sites": [["Sc", "3f", 0.3886, 0, 0], ["Ir", "1a", 0, 0, 0], ["Pd", "2d", "1/3", "2/3", 0.5], ["Sn", "3g", 0.7264, 0, 0.5]]}}, "notes_on_the_results": {"notes": ["The formation energy is relative to hcp Sc (ferromagnetic in r²SCAN, unlike the real metal; the moments lower that metal by about 40 meV per Sc atom), fcc Ir, fcc Pd (ferromagnetic in r²SCAN, unlike the real metal; the moments lower that metal by about 10 meV per Pd atom) and grey Sn.", "No lower state came from starting with parallel spins."]}, "run_times": {"relaxation_and_ground_state": ["The learned potential PET-MAD, first guess at the structure, which DFT may not use (9 atoms): 13 s on 4 vCPUs (AMD EPYC).", "r²SCAN single point, 5 runs (9 atoms): from 9 s (250 k-points, light settings) to 22 s (686 k-points) on 4 vCPUs (AMD EPYC), summing to 81 s.", "r²SCAN relaxation (9 atoms, 250 k-points, 7 steps): 29 s on 4 vCPUs (AMD EPYC).", "r²SCAN single point with band energies (9 atoms, 297 k-points, bands at 132 k-points): 10 s on 16 vCPUs (AMD EPYC).", "r²SCAN single point with density of states (9 atoms, 128 k-points, 1,024-point k-mesh for the density of states): 25 s on 4 vCPUs (AMD EPYC).", "r²SCAN+SOC single point with density of states (9 atoms, 128 k-points, 1,024-point k-mesh for the density of states): 23 s on 16 vCPUs (AMD EPYC).", "Together these used 19 vCPU-minutes."]}}